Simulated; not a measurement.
{"formula": "AcZnTaO5", "space_group": "C2/c", "property": "orbital make-up of the electronic states", "method": {"name": "r²SCAN, with Löwdin's projections of the states", "program": "our DFT code", "known_error": "In our tests on 61 crystals, our DFT code and VASP agreed within 0.05 eV on a centre and 1 point on a share nine times in ten, but another choice of orbitals often changes a share by 10 to 60% of itself, and typically moves a centre by 0.1 eV, or by 0.3 for an early metal's d and 0.7 for a metal's p."}, "notes": ["Our DFT code projects the states on free atoms' orbitals, made orthogonal by Löwdin's method, and our own script averages over energy, so counts and shares are approximate.", "A shell's centre is the mean energy of the middle 80% of its filled states, over all its element's atoms, and its marks are the means around their 10% and 90% points. Its count includes its share of the bonds, so a formally empty shell has one too.", "What a shell has below the lowest energy that is counted, as in the 2s bands of N, O and F, is left out, so its count can be short.", "In our tests against measurement (in arXiv:1505.05245 and arXiv:2007.11150), r²SCAN put the d states of Zn and Cd 1.6 to 3.2 eV too high.", "Energies are from the valence-band top, and states are counted down to −12 eV, or −17 for Zn 3d. A shell may have gaps between its marks, so its centre is a mean and needn't be a level. Weight in a distant band can pull a mark far out, and the centre too.", "The shares of the highest filled and the lowest empty state are means over any states that are degenerate with them. Those within 0.3 eV can differ, since a flatter band nearby can outweigh that state.", "The rest of the states lies in shells that aren't named, such as most elements' outer s, or in no orbital, as between the atoms. Most metals' empty p shells aren't projected on, so their neighbours' counts and shares take in part of that weight.", "The d shell of Ac is wide enough to take in part of the neighbours' states, so its weight in the filled states can be too high.", "The f shell of Ac is empty in the free atom, so its count is mixed in from other states, and its weight in the filled states depends much on the projection.", "These states are calculated without spin–orbit coupling, which would split Ta 5d.", "The remaining notes are on the crystal's structure and ground state.", "In a wide-gap oxide of Ti, V, Nb, Ta, Mo or W, the gap in r²SCAN is typically 0 to 15% below the measured edge of absorption, by our tests."], "values": {"filled_shells": {"Zn 3d": {"electrons_per_atom": 9.9, "centre_eV": -4.33, "lower_mark_eV": -5.2, "upper_mark_eV": -1.7}, "Ac 6d": {"electrons_per_atom": 1.0, "centre_eV": -2.85, "lower_mark_eV": -4.9, "upper_mark_eV": -1.0}, "Ac 5f": {"electrons_per_atom": 0.4, "centre_eV": -2.24, "lower_mark_eV": -4.7, "upper_mark_eV": -0.7}, "Ta 5d": {"electrons_per_atom": 2.3, "centre_eV": -3.72, "lower_mark_eV": -5.4, "upper_mark_eV": -1.8}, "O 2p": {"electrons_per_atom": 4.9, "centre_eV": -2.28, "lower_mark_eV": -4.9, "upper_mark_eV": -0.6}}, "shares_within_0.3_eV_of_the_valence_band_top_percent": {"O 2p": 85, "Zn 3d": 10, "Ac 5f": 1, "Ac 6d": 1, "the rest": 3}, "shares_within_0.3_eV_of_the_conduction_band_bottom_percent": {"Ta 5d": 73, "O 2p": 14, "Ac 6d": 5, "Ac 5f": 2, "the rest": 7}, "shares_of_the_highest_filled_state_percent": {"O 2p": 83, "Zn 3d": 13, "Ac 5f": 1, "the rest": 3}, "shares_of_the_lowest_empty_state_percent": {"Ta 5d": 77, "O 2p": 11, "Ac 6d": 1, "Ac 5f": 1, "the rest": 9}}, "structure": {"cell": {"a": 6.77, "b": 9.482, "c": 7.482, "beta": 110.89}, "sites": [["Zn", "4e", 0, 0.3154, 0.25], ["Ac", "4e", 0, 0.6653, 0.25], ["Ta", "4a", 0, 0, 0], ["O", "4e", 0, 0.9366, 0.25], ["O", "8f", 0.0977, 0.1954, 0.0891], ["O", "8f", 0.1977, 0.4468, 0.4272]], "relaxed_in": "r²SCAN", "starting_structure": "a calculated one from the Alexandria database"}, "ground_state": {"method": "r²SCAN", "program": "our DFT code", "energy_above_hull_meV_per_atom": 33, "magnetic_order": "none"}, "run_times": {"this_property": ["Our DFT code, r²SCAN single point with density of states (16 atoms, 100 k-points, 968-point k-mesh for the density of states): 22 s on 16 vCPUs (AMD EPYC)."]}}